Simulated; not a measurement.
{"formula": "Au7Sb3", "space_group": "Immm", "property": "orbital make-up of the electronic states", "method": {"name": "r²SCAN, with Löwdin's projections of the states", "program": "our DFT code", "known_error": "In our tests on 61 crystals, our DFT code and VASP agreed within 0.05 eV on a centre and 1 point on a share nine times in ten, but another choice of orbitals often changes a share by 10 to 60% of itself, and typically moves a centre by 0.1 eV, or by 0.3 for an early metal's d and 0.7 for a metal's p."}, "notes": ["Our DFT code projects the states on free atoms' orbitals, made orthogonal by Löwdin's method, and our own script averages over energy, so counts and shares are approximate.", "A shell's centre is the mean energy of the middle 80% of its filled states, over all its element's atoms, and its marks are the means around their 10% and 90% points. Its count includes its share of the bonds, so a formally empty shell has one too.", "Energies are from the Fermi level, and states are counted down to −12 eV, or −17 for Sb 5s and Sb 5p. A shell may have gaps between its marks, so its centre is a mean and needn't be a level. Weight in a distant band can pull a mark far out, and the centre too.", "Densities of states are of both spins, and are converged to about 5%, except beside narrow peaks and in dips. Those at the Fermi level are averaged over about 0.1 eV, so beside a steep edge they take in its tail.", "The rest of the states lies in shells that aren't named, such as most elements' outer s, or in no orbital, as between the atoms. Most metals' empty p shells aren't projected on, so their neighbours' counts and shares take in part of that weight.", "These states are calculated without spin–orbit coupling, which would split Au 5d and Sb 5p."], "caution": "The crystal's structure or ground state is in some doubt; see the notes after the results.", "structure": {"cell": {"a": 3.948, "b": 5.559, "c": 19.887}, "sites": [["Au", "2a", 0, 0, 0], ["Au", "4i", 0, 0, 0.4011], ["Au", "4j", 0.5, 0, 0.0988], ["Au", "4j", 0.5, 0, 0.3022], ["Sb", "2d", 0.5, 0, 0.5], ["Sb", "4i", 0, 0, 0.1961]], "relaxed_in": "r²SCAN", "starting_structure": "a calculated one from the Alexandria database"}, "values": {"filled_shells": {"Au 5d": {"electrons_per_atom": 9.7, "centre_eV": -4.52, "lower_mark_eV": -6.0, "upper_mark_eV": -3.0}, "Sb 5s": {"electrons_per_atom": 1.8, "centre_eV": -9.4, "lower_mark_eV": -11.1, "upper_mark_eV": -2.4}, "Sb 5p": {"electrons_per_atom": 3.4, "centre_eV": -3.71, "lower_mark_eV": -6.6, "upper_mark_eV": -0.6}}, "states_at_the_fermi_level_per_eV_per_atom": 0.38, "mean_states_per_eV_per_atom_in_ranges_from_the_fermi_level": {"−1.5 to 0 eV": 0.4, "−0.3 to 0 eV": 0.39, "0 to 0.3 eV": 0.37, "0 to 1.5 eV": 0.39}, "shares_at_the_fermi_level_percent": {"Sb 5p": 47, "Au 5d": 22, "Sb 5s": 3, "the rest": 28}, "states_at_the_fermi_level_per_eV_per_atom_of_its_element": {"Au 5d": 0.12, "Sb 5s": 0.041, "Sb 5p": 0.59}}, "ground_state": {"method": "r²SCAN", "program": "our DFT code", "energy_above_hull_meV_per_atom": 56, "magnetic_order": "none"}, "notes_on_the_results": {"notes": ["Within 1.5 eV of the Fermi level the density of states, per eV and atom and averaged over about 0.1 eV, is highest (0.45) at −0.35 eV. Within 1.5 eV of the Fermi level it is lowest (0.36) at +0.05 eV.", "The remaining notes are on the crystal's structure and ground state.", "The crystal's relaxation moved far from the starting structure.", "The crystal's relaxation began in space group C2/m with 10 atoms in the primitive cell, and ended within 0.03 Å of the higher symmetry of space group Immm."]}, "run_times": {"this_property": ["Our DFT code, r²SCAN single point with density of states (10 atoms, 567 k-points, 3,468-point k-mesh for the density of states): 99 s on 16 vCPUs (AMD EPYC)."]}}